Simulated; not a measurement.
{"formula": "CaMg2Ga2N4", "space_group": "Cm", "property": "surface energy and band edges", "of": {"face": "(0 1 0)", "termination": "CaMg2Ga2N4, with CaMg2Ga2N4 at 1.65 Å beneath it as cut"}, "method": {"name": "r²SCAN on a slab, with HSE06 for the band edges that are marked so", "program": "dft", "known_error": "In our tests on ten faces, ionisation energies were on average 0.4 eV off in HSE06 and 0.8 in r²SCAN, and up to 1.1 and 1.7 too low (MgO), and seven faces' affinities 0.3 and 0.4 eV off on average, and up to 0.9 and 1.2; the surface energy is untested."}, "notes": ["The band edges are the crystal's own, and leave out the face's states in the gap.", "The slab is bare and stoichiometric. A learned potential (PET-OMat) chose its cut and starting positions, from which r²SCAN relaxed it, with its middle held. A reconstruction may have been missed.", "The remaining notes are on the crystal's structure and ground state.", "The gap in r²SCAN is typically 20 to 30% too narrow, by our tests."], "structure": {"cell": {"a": 11.35, "b": 3.291, "c": 8.157, "beta": 132.48}, "sites": [["Ca", "2a", 0, 0, 0], ["Mg", "2a", 0.2049, 0, 0.8536], ["Mg", "2a", 0.6699, 0, 0.4882], ["Ga", "2a", 0.4126, 0, 0.6173], ["Ga", "2a", 0.8525, 0, 0.2175], ["N", "2a", 0.2808, 0, 0.6911], ["N", "2a", 0.4386, 0, 0.1908], ["N", "2a", 0.6272, 0, 0.9137], ["N", "2a", 0.8484, 0, 0.4473]], "relaxed_in": "r²SCAN", "starting_structure": "a calculated one, made by putting other elements into a structure from the Materials Project or the Crystallography Open Database and relaxing it with the learned potential PET-OMat", "slab": {"atoms": 99, "thickness_A": 18.1, "surface_cell": {"a": 8.16, "b": 8.39, "gamma": 86.6}}}, "values": {"surface_energy_J_per_m2": 1.72, "ionisation_energy_eV": 4.78, "electron_affinity_eV": 2.6, "ionisation_energy_hse06_eV": 5.19, "electron_affinity_hse06_eV": 2.32, "gap_at_face_eV": 1.56, "filled_surface_states_above_valence_top_eV": 0.42, "empty_surface_states_below_conduction_bottom_eV": 0.2, "tensile_surface_stress_averaged_over_directions_N_per_m": 0.5, "outer_atoms_move_out_from_slab_middle_A": {"N": {"least": -0.21, "greatest": 0.17}, "Ga": {"least": -0.26, "greatest": 0.12}, "Ca": -0.28, "Mg": {"least": 0.02, "greatest": 0.14}}}, "ground_state": {"method": "r²SCAN", "program": "dft", "energy_above_hull_meV_per_atom": 14, "magnetic_order": "none"}, "notes_on_the_results": {"notes": ["The cut breaks 8.8 Ca–N (2.58 to 2.66 Å), 5.9 Ga–N (1.95 to 2.00 Å) and 5.9 Mg–N (2.05 to 2.08 Å) bonds per nm², for the two new faces together."]}, "run_times": {"this_property": ["The learned potential PET-OMat, first guess at the structure, which DFT may not use (9 atoms): 8 s on 4 vCPUs (Intel Xeon).", "The learned potential PET-OMat, screening and relaxations of candidate slabs, 5 runs (at most 128 atoms): from 58 s (1 face) to 7.6 min (13 faces) on 16 vCPUs (AMD EPYC), summing to 12 min.", "r²SCAN single point, 22 runs: from 12 s (63 atoms, 4 k-points, cell with vacuum) to 9.2 min (90 atoms, 63 k-points, cell with vacuum) on 16 vCPUs (Intel Xeon), summing to 44 min.", "r²SCAN single point, 6 runs: from 11 s (9 atoms, 135 k-points) to 26 s (18 atoms, 72 k-points) on 4 vCPUs (Intel Xeon), summing to 1.7 min.", "r²SCAN relaxation in a fixed cell, 5 runs (cell with vacuum): from 31 s (63 atoms, 4 k-points, 6 steps) to 5.6 min (90 atoms, 30 k-points, 2 steps) on 16 vCPUs (Intel Xeon), summing to 10 min.", "r²SCAN single point with band energies, 2 runs (bands at 20 k-points, cell with vacuum): 3.6 min (99 atoms, 9 k-points) and 8.7 min (90 atoms, 63 k-points) on 16 vCPUs (Intel Xeon).", "r²SCAN single point with band energies (9 atoms, 81 k-points, bands at 1 k-point): 9 s on 4 vCPUs (Intel Xeon).", "HSE06 single point with band energies (9 atoms, 81 k-points, bands at 1 k-point): 20 s on 16 vCPUs (Intel Xeon).", "HSE06 single point, 2 runs (cell with vacuum): 85 s (63 atoms, 4 k-points) and 6.4 min (54 atoms, 12 k-points) on 16 vCPUs (Intel Xeon).", "Together these used 23 vCPU-hours.", "These runs were for 6 cuts of its faces together."]}}